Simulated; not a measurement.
{"formula": "AgGeTaO5", "space_group": "C2/c", "property": "refractive index and optical absorption", "method": {"name": "r²SCAN by independent particles, moved to HSE06's gap, without excitons, local fields, phonons or spin–orbit coupling", "program": "dft", "known_error": "In our tests on 54 crystals with direct gaps over 1.2 eV, it missed the refractive index measured below the gap by 3% on average, while Abbe numbers were about a quarter too high, and absorption near the edge was often only half the measured."}, "notes": ["The onsets share the error of HSE06's gap. In our tests on 25 oxides of early transition metals to which it gave 2 to 4 eV, HSE06 missed the measured gap, mostly an edge of absorption, by 0.4 eV on average, and was usually too wide.", "The remaining notes are on the crystal's structure and ground state.", "r²SCAN puts Cu's and Ag's filled d levels too high, so such a compound's gap is typically 0.8 to 1.5 eV too narrow, and can close."], "caution": "Some of these results are doubtful; see the notes after them.", "values": {"refractive_index_at_long_wavelengths": 1.98, "electronic_permittivity": 3.93, "refractive_index_at_589_nm": 2.03, "refractive_index_at_589_nm_by_polarisation": {"perpendicular to the bc plane": 1.99, "along b": 2.01, "along c": 2.07}, "birefringence_at_long_wavelengths": 0.069, "birefringence_at_589_nm": 0.08, "abbe_number": 31, "onset_of_direct_absorption_at_1_per_μm_eV": 4.48, "onset_above_band_gap_eV": 0.52, "onset_of_direct_absorption_at_10_per_μm_eV": 4.65, "direct_absorption_at_589_nm_per_μm": 0, "efficiency_of_an_ideal_solar_cell_0.5_μm_thick_by_direct_absorption_percent": 0.0}, "structure": {"cell": {"a": 6.909, "b": 9.01, "c": 7.466, "beta": 115.14}, "sites": [["Ag", "4e", 0, 0.3285, 0.25], ["Ge", "4e", 0, 0.6841, 0.25], ["Ta", "4a", 0, 0, 0], ["O", "4e", 0, 0.0629, 0.25], ["O", "8f", 0.0953, 0.2036, 0.6129], ["O", "8f", 0.199, 0.4345, 0.9091]], "relaxed_in": "r²SCAN", "starting_structure": "a calculated one from the Open Quantum Materials Database"}, "ground_state": {"method": "r²SCAN", "program": "dft", "energy_above_hull_meV_per_atom": 9, "magnetic_order": "none"}, "notes_on_the_results": {"notes": ["Every transition is moved up by 1.26 eV, which makes the least direct gap 4.06 eV, as in HSE06. The band gap in HSE06 is 3.96 eV, and without phonons nothing is absorbed between the two.", "The transition across r²SCAN's least direct gap, at Γ, is forbidden or nearly so: its Kane energy 2|p|²/m is under 0.01 eV. The first transition at that point whose mean Kane energy is 1 eV or more lies 1.68 eV higher.", "Direct absorption that is under 1 per μm, but can still matter in a thick piece, begins at the least direct gap of 4.06 eV.", "The polarisations' onsets lie close together: their spread, from where one reaches 1 per μm to where all do, is 0.08 eV.", "Up to 11 eV, the mean ε₂, smoothed, has peaks of 1.8 at 5.4 eV and 5.9 at 7.1 eV.", "Spin–orbit coupling, which is left out, narrows the least direct gap by 0.08 eV, and may move the onsets by as much."]}, "run_times": {"this_property": ["HSE06 single point with band energies (16 atoms, 45 k-points, bands at 7 k-points): 30 s on 16 vCPUs (AMD EPYC).", "r²SCAN single point with independent-particle optics, 2 runs (16 atoms, 84 k-points): 27 s (1 k-point for the optics, 36 empty bands) and 5.5 min (57 empty bands) on 4 vCPUs (AMD EPYC).", "Together these used 32 vCPU-minutes."]}}